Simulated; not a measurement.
{"film": "amorphous In–Ga oxide (In:Ga = 3:1)", "defect": "one added H", "method": "Plane-wave PAW DFT in VASP 6.6.1, with the potentials In_d, Ga_d_GW, Zn, O and H, at 450 eV, in a periodic amorphous cell of about 72 metal atoms, made self-consistent at the one k-point (¼, ¼, ¼). Each run begins with a rough one in PBEsol, which in a charged cell gives a BRMIX warning, as it starts from neutral atoms. Every run is a single point at a structure that r²SCAN relaxed in our DFT code, in a cell that a learned potential had quenched. A defect's structure is a minimum from a search about one site. It needn't be the lowest there, nor its charge the stable one. The cell has one defect for about 100 O, and a uniform background cancels any charge. Its O are matched to the perfect film's by the least movement, which also names any vacant site, and a distance from the defect is from the nearest of that site and its H. r²SCAN and LAK are meta-GGAs, and HSE06 is a screened hybrid. A quadrupole coupling, as NMR sees it, is C_Q = eQV_zz/h, where V_zz is the largest principal value in size of the electric field gradient at the nucleus, with the atoms at rest and no spin. η is that tensor's asymmetry, from 0 to 1, and near 1 the sign of C_Q means little. Q is 2.85783 for ²H, −25.58 for ¹⁷O, 772 for ¹¹⁵In, 107 for ⁷¹Ga and 122 for ⁶⁷Zn, in mb (Pyykkö, Mol. Phys. 116, 1328, 2018), the last good to 8%. The cores are frozen, so their polarisation is left out. The atoms described are any H, any hydroxyl's O, the nearest metal to any H on metal and, where electrons are trapped, the nearby metal or pair of metals whose spheres gain most s electrons in r²SCAN. Beside an H, those must also match the metals that hold the electrons in our DFT code. If that leaves no O or no metal, the most changed one is added, which is that within 4 Å whose 1s level the defect moves most, up or down. In, Ga and Zn count as bonded to O within 2.65, 2.35 and 2.5 Å, and to H within 2.45, 2.2 and 2.25, and H to O within 1.3.", "film's_making": "The film is modelled by 8 cubic, periodic and stoichiometric cells of 180 atoms, with no surface and no hydrogen of their own. A learned potential cooled each from a melt, at 10 K/ps from 1,900 to 700 K, at no pressure. r²SCAN relaxed the cells to zero pressure, though a cube keeps a shear stress of about 1 GPa, and aged them: it put a vacancy (neutral, and +2) or a proton at each O, or a hydride beside each metal atom, relaxed, undid that and relaxed again, and kept any form that was over 0.04 eV lower with no O–O or metal–metal bond. A wider search can still find lower ones. A sputtered or ALD film isn't made so, and its structure may differ.", "known_errors": "Against PySCF's r²SCAN with all electrons in 11 small molecules, the gradients at In, Ga and Zn were on average 10 to 12% too small with the usual potentials, and 2 to 4% with semicore ones, which free the next s and p shells. With either they were about 4% too small at O, and 3% too large at H. In four cells of amorphous InGaZnO₄, semicore potentials raised In's by 10%, Ga's by 9% and Zn's by 4%. No value here is corrected for that. In five defects' cells with the usual potentials, a cutoff of 600 eV or four k-points moved an element's in r²SCAN by under 1% on average. No larger cell was tried, and no second code has repeated a film.", "lab_check": "Against seven measured couplings of Zn, Ga and O in crystalline oxides and hydroxides, r²SCAN's median miss was 20%, which misses our bar of 15%, LAK's 20% and HSE06's 18%. r²SCAN's were 20 to 26% too small at three Ga, 43% at the one Zn, and up to 17% too large at three O. With semicore potentials, which we tried afterwards, its median miss was 18%. We found none at In or H, or in a film.", "series": "Quadrupole couplings: added H atoms in amorphous In–Ga oxide (In:Ga = 3:1)", "cell": {"name": "cell 7, site 162", "atoms_with_no_defect": "In54 Ga18 O108", "side_Å": 13.26, "film's_density_g/cm³": 6.51}, "charge": "+1", "hydrogen_is": "a hydroxyl", "atoms_within_4_Å_of_the_defect_or_described_below,_by_their_numbers_in_this_cell,_xyz_in_Å": "H 180: 0.00 0.00 0.00; O 165: -0.83 0.39 -0.34; O 141: 1.37 -0.37 1.24; Ga 58: -2.28 -0.91 0.14; In 52: -0.21 1.08 -2.27; O 175: 1.80 1.27 -1.28; O 108: -1.09 -2.31 0.57; O 95: 1.22 -1.74 -1.54; Ga 57: 1.78 1.38 1.44; In 48: -0.12 -1.41 2.30; O 89: 0.74 2.73 0.78; Ga 66: 2.47 -0.39 -1.65; O 162: -2.26 -0.51 2.15; Ga 64: -1.07 2.92 0.63; O 125: -2.69 -1.49 -1.66; O 173: -1.65 2.94 -1.09; In 53: -0.24 -3.41 -1.01; In 39: 2.89 -1.87 0.98; O 130: -3.67 0.50 -0.14; O 77: -2.30 2.39 1.88; O 169: -0.27 -0.57 -3.84; O 76: 1.44 -2.96 2.17; O 139: -0.09 0.11 3.97; O 121: 3.88 -0.73 -0.55", "about_this_form": ["The film doesn't go back once this defect is undone, so its changes include a lasting rearrangement."], "nuclei": [{"nucleus": "²H of atom 180", "is": "a hydroxyl's H", "neighbours_(and_how_many_O_each_metal_has)": "nearest O at 0.979 and 1.89 Å; its O has Ga at 2.00 Å (6 O), In at 2.14 Å (6 O)", "C_Q_MHz": {"r²SCAN": 0.249, "LAK": 0.248, "HSE06": 0.25}, "η": {"r²SCAN": 0.1, "LAK": 0.1, "HSE06": 0.1}}, {"nucleus": "¹⁷O of atom 165", "is": "a hydroxyl's O", "neighbours_(and_how_many_O_each_metal_has)": "Ga at 2.00 Å (6 O), In at 2.14 Å (6 O); H at 0.979 Å", "from_the_defect_Å": 0.98, "in_the_perfect_film": "Ga at 1.90 Å (4 O), Ga at 1.96 Å (6 O), In at 2.08 Å (5 O)", "moved_from_there_Å": 0.41, "in_the_perfect_film_in_r²SCAN": {"C_Q_MHz": 5.06, "η": 0.27}, "C_Q_MHz": {"r²SCAN": 5.59, "LAK": 5.51, "HSE06": 5.74}, "η": {"r²SCAN": 0.79, "LAK": 0.93, "HSE06": 0.75}}, {"nucleus": "⁷¹Ga of atom 64", "is": "the most changed metal within 4 Å", "neighbours": "O at 1.82, 1.83, 1.83 and 1.94 Å; nearest metal In at 3.06 Å", "from_the_defect_Å": 3.17, "in_the_perfect_film": "O at 1.82, 1.82, 1.86 and 1.90 Å; nearest metal Ga at 3.17 Å", "moved_from_there_Å": 0.55, "in_the_perfect_film_in_r²SCAN": {"C_Q_MHz": 14.4, "η": 0.86}, "C_Q_MHz": {"r²SCAN": 26.2, "LAK": 26.5, "HSE06": 27.0}, "η": {"r²SCAN": 0.06, "LAK": 0.07, "HSE06": 0.07}}], "other_atoms_within_4_Å": {"columns": "the atom (and its neighbours), its distance from the defect in Å, C_Q in MHz in the perfect film in r²SCAN, the same here in r²SCAN, LAK and HSE06, and η here in r²SCAN", "rows": ["O 141 (In2Ga) 1.89 5.44 4.41 4.12 4.61 0.59", "Ga 58 (6 O) 2.46 -11.7 17.4 17.9 18.1 0.64", "In 52 (6 O, was 5 O) 2.52 313 305 302 322 0.18", "O 175 (In2Ga, was InGa2) 2.55 3.89 5.31 5.08 5.49 0.56", "O 108 (In2Ga) 2.62 4.51 4.12 3.81 4.35 0.65", "O 95 (InGa2, was In2Ga2) 2.62 1.76 4.18 3.87 4.41 0.34", "Ga 57 (4 O, was 5 O) 2.68 21.0 19.5 19.7 20.1 0.55", "In 48 (6 O) 2.70 -229 -206 -204 -215 0.53", "O 89 (InGa2) 2.93 4.79 4.17 3.91 4.34 0.56", "Ga 66 (4 O) 3.00 17.9 12.2 12.3 12.5 0.36", "O 162 (In3Ga) 3.16 -1.92 -1.82 -1.73 -1.86 0.74", "O 125 (In2Ga, was In3Ga) 3.50 4.10 4.73 4.38 5.00 0.65", "O 173 (In3Ga, was In2Ga) 3.54 5.39 -2.97 -2.76 -3.15 0.91", "In 53 (5 O) 3.56 160 -192 -191 -204 0.93", "In 39 (5 O) 3.58 287 276 275 290 0.47", "O 130 (In3Ga) 3.70 3.26 2.92 2.73 3.07 0.66", "O 77 (In3Ga) 3.82 -2.15 -2.98 -2.82 -3.12 0.10", "O 169 (In2Ga2, was InGa2) 3.89 2.70 -1.94 -1.81 -2.01 0.34", "O 76 (In3Ga) 3.94 2.22 2.39 2.33 2.44 0.79", "O 139 (In4) 3.97 2.42 2.37 2.18 2.51 0.39", "O 121 (In3Ga) 3.99 2.78 2.36 2.22 2.47 0.47"]}, "run_times": ["r²SCAN ground state, with core levels and field gradients, in VASP, 2 runs (180 to 181 atoms): 626 to 654 s each on 16 vCPUs (AMD EPYC, Intel Xeon).", "LAK ground state, with core levels and field gradients, in VASP (181 atoms): 892 s on 16 vCPUs (AMD EPYC).", "HSE06 ground state, with core levels and field gradients, in VASP (181 atoms): 3,005 s on 16 vCPUs (Intel Xeon)."]}